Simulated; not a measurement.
{"formula": "Rb4PdSi2O7", "space_group": "P-1", "property": "electric field gradients and quadrupole couplings", "method": {"name": "r²SCAN", "program": "dft", "known_error": "In our tests on 74 crystals, 83 quadrupole couplings of various elements lay typically 10% from the measured ones, and within 25% four times in five, though small ones can be far off."}, "notes": ["The gradients are for atoms at rest. Vzz is the tensor's principal value of largest size. A coupling is the size of eQVzz/h, for the isotope's tabulated quadrupole moment Q (Stone, IAEA, INDC(NDS)-0833, 2021). A site's number counts its element's sites in the structure's order.", "The remaining notes are on the crystal's structure and ground state.", "In our tests on compounds of Rh, Ir, Pd, Pt or Au with oxygen or a halogen, the gap in r²SCAN was typically 30 to 50% narrower than HSE06's, which may itself be too wide."], "caution": "Some of these results are doubtful; see the notes after them.", "structure": {"cell": {"a": 6.245, "b": 7.184, "c": 7.205, "alpha": 114.52, "beta": 107.76, "gamma": 99.19}, "sites": [["Rb", "2i", 0.1763, 0.783, 0.4162], ["Rb", "2i", 0.439, 0.7255, 0.957], ["Pd", "1a", 0, 0, 0], ["Si", "2i", 0.2884, 0.2808, 0.4275], ["O", "1h", 0.5, 0.5, 0.5], ["O", "2i", 0.0292, 0.2755, 0.2715], ["O", "2i", 0.3026, 0.2688, 0.6463], ["O", "2i", 0.3256, 0.0711, 0.2416]], "relaxed_in": "r²SCAN", "starting_structure": "a calculated one from the Open Quantum Materials Database"}, "values": {"sites": {"Rb1": {"Vzz_1e21_V_per_m2": 6.3, "asymmetry": 0.57, "Vzz_axis": "at 88° to its shortest bond (to O)", "isotope": "87Rb", "quadrupole_coupling_size_MHz": 20.3, "highest_NQR_line_MHz": 10.7}, "Rb2": {"Vzz_1e21_V_per_m2": 5.2, "asymmetry": 0.63, "Vzz_axis": "at 81° to its shortest bond (to O)", "isotope": "87Rb", "quadrupole_coupling_size_MHz": 16.8, "highest_NQR_line_MHz": 8.93}, "Pd": {"Vzz_1e21_V_per_m2": null}, "Si": {"Vzz_1e21_V_per_m2": -3.94, "asymmetry": 0.38}, "O1": {"Vzz_1e21_V_per_m2": 8.8, "asymmetry": 0.32, "isotope": "17O", "quadrupole_coupling_size_MHz": 5.44, "highest_NQR_line_MHz": 1.6}, "O2": {"Vzz_1e21_V_per_m2": 7.56, "asymmetry": 0.9, "isotope": "17O", "quadrupole_coupling_size_MHz": 4.68, "highest_NQR_line_MHz": 1.26}, "O3": {"Vzz_1e21_V_per_m2": 3.51, "asymmetry": 0.52, "isotope": "17O", "quadrupole_coupling_size_MHz": 2.17, "highest_NQR_line_MHz": 0.622}, "O4": {"Vzz_1e21_V_per_m2": 7.53, "asymmetry": 0.97, "isotope": "17O", "quadrupole_coupling_size_MHz": 4.66, "highest_NQR_line_MHz": 1.24}}}, "ground_state": {"method": "r²SCAN", "program": "dft", "energy_above_hull_meV_per_atom": 0, "magnetic_order": "none"}, "notes_on_the_results": {"notes": ["In 10²¹ V/m², Vzz comes out as −13.2 (asymmetry 0.47) at Pd. That isn't given as a value, since it's what is left of large parts that cancel, on which our codes have disagreed.", "Where the asymmetry is near 1, Vzz's sign and axis say little."]}, "run_times": {"this_property": ["r²SCAN single point with electric field gradients (14 atoms, 150 k-points): 12 s on 16 vCPUs (Intel Xeon)."]}}